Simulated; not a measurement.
{"formula": "K2CrO4", "space_group": "Pnma", "property": "relaxed structure and ground state", "method": {"name": "LDA", "program": "dft", "in_general": "The crystal is relaxed with density functional theory in a plane-wave PAW code, using LDA, the local density approximation, with spin. DFT starts from a learned potential's guess (PET-MAD or PET-OMat) where that lies near the starting structure, and from the starting structure too where the guess goes far. A few collinear magnetic orders are tried wherever a moment survives, and the relaxation keeps the starting symmetry unless such an order lowers it. All this is at 0 K, for perfectly ordered crystals, without zero-point energy, spin–orbit coupling, a Hubbard U or long-range dispersion forces.", "caveats": ["Its PAW files were made for PBE, and in tests two programs' LDA formation energies typically differed by 0.01 eV per atom, and by 0.02 in oxides."]}, "values": {"volume_Å3_per_atom": 15.1, "density_g_per_cm3": 3.05, "formation_energy_eV_per_atom": -2.257, "band_gap_eV": 3.0, "least_direct_gap_eV": 3.0, "magnetic_order": "none"}, "structure": {"cell": {"a": 7.445, "b": 5.648, "c": 10.052}, "sites": [["K", "4c", 0.0182, 0.25, 0.196], ["K", "4c", 0.3372, 0.25, 0.9125], ["Cr", "4c", 0.2693, 0.25, 0.5763], ["O", "4c", 0.2048, 0.25, 0.4207], ["O", "4c", 0.4879, 0.25, 0.5859], ["O", "8d", 0.1883, 0.0143, 0.6486]], "relaxed_in": "LDA", "starting_structure": "a measured one from the Crystallography Open Database", "before_relaxation": {"space_group": "Pnma", "cell": {"a": 7.663, "b": 5.922, "c": 10.388}, "sites": [["K", "4c", 0.0111, 0.25, 0.1998], ["K", "4c", 0.3346, 0.25, 0.9145], ["Cr", "4c", 0.271, 0.25, 0.5794], ["O", "4c", 0.1976, 0.25, 0.43], ["O", "4c", 0.4845, 0.25, 0.58], ["O", "8d", 0.1978, 0.0233, 0.6529]]}}, "measured": ["Measured at an unlisted temperature: a = 7.663 Å, b = 5.922 Å and c = 10.388 Å (McGinnety, Acta Crystallographica B, 1972; COD 9007570). The relaxed volume is 10.3% smaller. In the measured cell, the relaxed fractional coordinates put every atom within 0.12 Å of its measured place."], "notes_on_the_results": {"notes": ["Relaxed K₂CrO₄: space group Pnma, 28 atoms in the primitive cell, 15.10 Å³ per atom, 3.05 g/cm³", "Neighbours: K1 has 9 O at 2.61 to 3.03 Å. K2 has 10 O at 2.60 to 3.21 Å and 1 Cr at 3.22 Å [1 more O at 3.47 Å]. Cr has 4 O (3 at 1.63 and 1 at 1.64 Å) [CrO₄ tetrahedron]. O1 has 1 Cr at 1.64 Å and 5 K (4 at 2.61 to 2.84 and 1 at 3.21 Å). O2 has 1 Cr at 1.63 Å and 4 K (1 at 2.60, 1 at 2.84 and 2 at 3.03 Å). O3 has 1 Cr at 1.63 Å and 5 K at 2.65 to 3.17 Å. The shortest K–K distance is 3.71 Å.", "Formation energy: −2.257 eV per atom, from bcc K (space group Im-3m), bcc Cr (space group Im-3m) and O₂ molecules.", "Magnetism: no moments survive from a start with parallel spins.", "Band gap (LDA): 3.00 eV, direct, at Γ."]}, "run_times": {"this_calculation": ["The learned potential PET-OMat, first guess at the structure, which DFT may not use (28 atoms): 11 s on 4 vCPUs (AMD EPYC).", "LDA single point, 2 runs (28 atoms): 14 s (90 k-points) and 30 s (24 k-points, spin-polarised) on 4 vCPUs (Intel Xeon).", "LDA relaxation (28 atoms, 24 k-points, 10 steps): 82 s on 4 vCPUs (Intel Xeon).", "LDA single point with band energies (28 atoms, 24 k-points, bands at 57 k-points): 21 s on 16 vCPUs (AMD EPYC).", "LDA single point with band energies (28 atoms, 24 k-points, bands at 15 k-points): 38 s on 4 vCPUs (Intel Xeon).", "Together these used 17 vCPU-minutes."]}}